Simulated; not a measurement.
{"formula": "SiSe", "space_group": "C2", "property": "one free layer's structure and bands, and the energy to peel it off the crystal", "method": {"name": "r²SCAN+rVV10, with HSE06 for the gap that is marked so", "program": "dft", "known_error": "In our tests its exfoliation energies lay within the wide scatter of measurements for three crystals and 35% under the one measurement for a fourth, the gaps of 11 monolayers were on average a fifth narrower than tunnelling spectra give on a substrate (which itself narrows them), and the ionisation energies of three dichalcogenides were within 0.15 eV of the usual values on a substrate, so that with the narrow gaps their affinities came out 0.4 to 0.6 eV too large, while wide-gap BN's ionisation energy was 1.5 eV too small. Those tests were all without HSE06."}, "notes": ["Here k is in the reciprocal vectors of the layer's cell.", "The layer's values leave out spin–orbit coupling.", "The shortest contact between the crystal's layers is Se–Se.", "The layer was relaxed with about 14 Å of vacuum between its images, keeping its symmetry, and wasn't tested for distortions or unstable vibrations. Its cell is converged to about 0.3% by its stress, with any steps made between relaxations in fixed cells.", "The space group and the ground state are the bulk crystal's, as are the sizes of the errors in the later notes, though their warnings about the method hold for the layer too.", "The remaining notes are on the crystal's structure and ground state.", "The crystal's structure is within 0.1 Å of space group C2/m."], "caution": "Some of these results are doubtful; see the notes after them.", "structure": {"free_layer": {"layer_group_in_its_standard_setting": "cm2m", "cell": {"a": 3.992, "b": 4.605, "gamma": 115.69}, "columns": ["element", "x", "y", "height_Å"], "atoms": [["Si", 0.0009, 0.6529, 0.0], ["Si", 0.3479, 0.3471, 0.0], ["Se", 0.1974, 0.0, -1.794], ["Se", 0.1974, 0.0, 1.794]], "relaxed_in": "r²SCAN+rVV10"}, "bulk_crystal": {"cell": {"a": 8.399, "b": 3.98, "c": 6.714, "beta": 110.86}, "sites": [["Si", "4c", 0.1737, 0, 0.4998], ["Se", "4c", 0.0811, 0.9877, 0.7845]], "relaxed_in": "r²SCAN+rVV10", "starting_structure": "a calculated one from the Alexandria database"}}, "values": {"exfoliation_energy_meV_per_Å2": 13.7, "exfoliation_energy_meV_per_atom": 57, "layer_band_gap_eV": 0.47, "layer_gap_is_direct": false, "layer_least_direct_gap_eV": 0.6, "layer_valence_top_at": "k = (0, 0.5)", "layer_conduction_bottom_at": "Γ", "layer_band_gap_hse06_eV": 0.94, "layer_ionisation_energy_eV": 4.46, "layer_electron_affinity_eV": 3.99, "layer_magnetic_order": "none", "layer_thickness_between_outermost_nuclei_Å": 3.59, "layer_strain_when_freed_percent": {"least": -1.2, "greatest": 0.3}, "layer_spacing_in_the_crystal_Å": 6.27, "shortest_contact_between_layers_Å": 3.61}, "ground_state": {"method": "r²SCAN+rVV10", "program": "dft", "energy_above_hull_meV_per_atom": 99, "magnetic_order": "none"}, "notes_on_the_results": {"notes": ["Where the edges lie is less sure than the gap, since other valleys may come close.", "In HSE06, by the DFT code, at the same positions and without spin–orbit coupling, the layer's gap is 0.94 eV, direct or nearly so. The crystal's gap in HSE06 is 0.36 eV.", "The remaining notes are on the crystal's structure and ground state.", "The crystal's relaxation began in space group P1 with 4 atoms in the primitive cell, and ended within 0.03 Å of the higher symmetry of space group C2.", "The ground state's bands, in r²SCAN+rVV10, touch or overlap only slightly, and that functional can close a real gap."]}, "run_times": {"this_property": ["r²SCAN+rVV10 single point, 3 runs (4 atoms, 2,156 k-points): 29 to 44 s each on 16 vCPUs (AMD EPYC), summing to 1.9 min.", "r²SCAN+rVV10 single point, 2 runs (4 atoms, cell with vacuum): 11 s (64 k-points) and 18 s (196 k-points) on 4 vCPUs (AMD EPYC).", "r²SCAN+rVV10 relaxation in a fixed cell, 4 runs (4 atoms, 196 k-points, cell with vacuum, 5 steps): 10 to 14 s each on 16 vCPUs (AMD EPYC), summing to 46 s.", "r²SCAN+rVV10 single point with band energies, 2 runs (4 atoms, 64 k-points, cell with vacuum): 11 s (bands at 12 k-points) and 28 s (bands at 108 k-points) on 4 vCPUs (AMD EPYC).", "HSE06 single point with band energies, 2 runs (4 atoms): 26 s (144 k-points, bands at 7 k-points) and 30 s (60 k-points, bands at 2 k-points) on 16 vCPUs (AMD EPYC).", "HSE06 single point (4 atoms, 144 k-points): 16 s on 16 vCPUs (AMD EPYC).", "Together these used 66 vCPU-minutes."]}}